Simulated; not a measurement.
{"formula": "MgO", "space_group": "Fm-3m", "property": "an insulator's quasiparticle gap, as photoemission measures it", "method": {"name": "G₀W₀, starting from the crystal as relaxed in r²SCAN", "program": "dft", "settings": {"start": "HSE06"}, "as_run": ["G₀W₀ from HSE06, by the DFT code, on the structure that r²SCAN relaxed in the DFT code, with the screening's full dependence on frequency and without spin–orbit coupling or phonons."], "by_quantity": ["band gap, least direct gap: G₀W₀ from HSE06"], "in_general": "One step of many-body perturbation theory corrects a starting functional's band edges for screened exchange and correlation. Excitons, phonons and spin–orbit coupling, which usually lower absorption edges, are left out. Started from r²SCAN it averaged 0.1 eV above 24 simple solids' measured gaps, and started from HSE06 0.3, scattering by 0.2. From r²SCAN, shallow filled d levels left gaps too narrow, by 1.4 eV in CuCl and 0.5 in ZnO, probably partly because our basis is incomplete. The DFT code calculates the quasiparticle levels. Our own scripts extrapolate them in plane waves and k-points, interpolate the corrections onto the crystal's denser bands, and for heavy atoms may estimate spin–orbit coupling from its effect in r²SCAN."}, "notes": ["G₀W₀ from HSE06, by the DFT code, on the structure that r²SCAN relaxed in the DFT code, with the screening's full dependence on frequency and without spin–orbit coupling or phonons."], "values": {"band_gap_by_G₀W₀_from_HSE06_in_eV": 8.48, "least_direct_gap_by_G₀W₀_from_HSE06_in_eV": 8.48, "excess_of_the_least_direct_gap_over_the_band_gap_by_G₀W₀_from_HSE06_in_eV": 0}, "structure": {"cell": {"a": 4.204}, "sites": [["Mg", "4a", 0, 0, 0], ["O", "4b", 0.5, 0.5, 0.5]], "relaxed_in": "r²SCAN", "starting_structure": "a measured one from the Crystallography Open Database"}, "notes_on_the_results": {"notes": ["Band gap by G₀W₀: 8.48 eV, direct, at Γ.", "In HSE06, G₀W₀'s two edge states lie 6.54 eV apart. With bare exact exchange in place of HSE06's exchange and correlation they would lie 15.3 eV apart, so screening takes back 6.8 eV. The quasiparticles' weights Z are 0.82 at the top and 0.87 at the bottom.", "Convergence: 343 k-points, with the screening and the empty bands cut off at 100 eV, give an unconverged 7.89 eV. Extrapolating the mesh, from 125 and 343 points, changes that by −0.02 eV. Extrapolating the basis, by runs with harder PAW files and cutoffs of up to 600 eV on a coarser mesh, from r²SCAN, changes it by +0.60 eV. The numerical error is about ±0.06 eV, mostly from the basis."], "on_the_method": {"caveats": ["The numerical error is about ±0.06 eV, mostly from the basis."], "uncertainty_of_the_calculation": {"band gap": "0.06 eV"}}}, "run_times": {"this_calculation": ["G₀W₀@HSE06 quasiparticle energies with their ground state, 2 runs (2 atoms, 50 bands, 100 eV screening cutoff): 8 s (5×5×5 k-mesh) and 23 s (7×7×7 k-mesh) on 4 vCPUs (Intel Xeon).", "G₀W₀@r²SCAN quasiparticle energies with their ground state, 4 runs (2 atoms, 3×3×3 k-mesh): from 3 s (185 bands, 260 eV screening cutoff) to 25 s (628 bands, 600 eV screening cutoff) on 4 vCPUs (Intel Xeon), summing to 40 s.", "r²SCAN single point with band energies (2 atoms, 8×8×8 k-mesh, bands at 31 k-points): 1 s on 4 vCPUs (Intel Xeon).", "Together these used 4.8 vCPU-minutes."]}}